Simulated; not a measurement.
{"formula": "Rb3PtP2", "space_group": "C2/c", "property": "band gap", "method": {"name": "HSE06, without phonons or spin–orbit coupling, but for the values that name the coupling", "program": "dft", "known_error": "In our tests HSE06 closed several narrow gaps, of up to 0.3 eV, and an optical one of 0.75 eV. A zero can also be false where the real crystal has a lower symmetry."}, "values": {"band_gap_eV": 0.0, "band_gap_with_spin_orbit_eV": 0.0}, "structure": {"cell": {"a": 10.055, "b": 10.011, "c": 7.414, "beta": 91.75}, "sites": [["Rb", "4e", 0, 0.1101, 0.25], ["Rb", "8f", 0.1706, 0.4367, 0.481], ["Pt", "4e", 0, 0.7681, 0.25], ["P", "8f", 0.2127, 0.2363, 0.8606]], "relaxed_in": "r²SCAN+rVV10", "starting_structure": "a calculated one from the Alexandria database"}, "ground_state": {"method": "r²SCAN+rVV10", "program": "dft", "energy_above_hull_meV_per_atom": 53, "band_gap_eV": 0.0, "band_gap_with_spin_orbit_eV": 0.0, "magnetic_order": "none"}, "notes_on_the_results": {"notes": ["The valence and conduction bands overlap, by at least 0.22 eV.", "When HSE06 is made self-consistent with spin–orbit coupling, any gap is still under 0.05 eV."]}, "run_times": {"this_property": ["HSE06 single point with band energies (12 atoms, 45 k-points, bands at 7 k-points): 17 s on 16 vCPUs (AMD EPYC).", "HSE06+SOC single point with band energies (12 atoms, 45 k-points, bands at 3 k-points): 2.1 min on 32 vCPUs (Intel Xeon).", "Together these used 73 vCPU-minutes."]}}